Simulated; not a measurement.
{"formula": "La2YZnTe5", "space_group": "Cmc2_1", "property": "Bader charges", "method": {"name": "r²SCAN+rVV10, with Bader's analysis of the density", "program": "our DFT code", "known_error": "In our tests on over 100 crystals, our DFT code's and VASP's mean charges of an element differed by 0.01 e in the median, and by about 0.3 e at most, in perchlorates, where our DFT code's match a calculation with all the electrons."}, "notes": ["Sites are numbered by element in the order of the structure's list, and are given only where an element's atoms differ by 0.05 e or more.", "A Bader charge is not an oxidation state: in a salt it's usually smaller, and in an alloy it also counts how the atoms share the space.", "Our own script averages the atoms' charges, and gives any maximum of the density on a bond between two like atoms of a non-metal or metalloid to those atoms.", "Electrons between the atoms, as in an electride, count as an atom's unless the density has a maximum there.", "The values leave out spin–orbit coupling."], "caution": "The crystal's structure or ground state is in some doubt; see the notes after the results.", "values": {"mean_charges_e": {"La": 1.66, "Y": 1.78, "Zn": 0.46, "Te": -1.11}, "charges_of_unlike_sites_e": {"Te1": -0.86, "Te2": -1.26, "Te3": -1.18, "Te4": -1.25, "Te5": -1.02}, "mean_basin_volumes_Å3": {"La": 23.8, "Y": 16.5, "Zn": 15.6, "Te": 39.0}}, "structure": {"cell": {"a": 4.327, "b": 18.82, "c": 13.49}, "sites": [["La", "4a", 0, 0.1225, 0], ["La", "4a", 0, 0.1189, 0.351], ["Y", "4a", 0, 0.1843, 0.6675], ["Zn", "4a", 0, 0.4447, 0.2653], ["Te", "4a", 0, 0.0218, 0.6666], ["Te", "4a", 0, 0.3026, 0.0076], ["Te", "4a", 0, 0.3087, 0.3324], ["Te", "4a", 0, 0.3463, 0.6759], ["Te", "4a", 0, 0.4968, 0.9385]], "relaxed_in": "r²SCAN+rVV10", "starting_structure": "a calculated one from the Alexandria database"}, "ground_state": {"method": "r²SCAN+rVV10", "program": "our DFT code", "energy_above_hull_meV_per_atom": 58, "magnetic_order": "none"}, "notes_on_the_results": {"notes": ["The remaining notes are on the crystal's structure and ground state.", "The crystal's relaxation moved far from the starting structure."]}, "run_times": {"this_property": ["Our DFT code, r²SCAN+rVV10 single point with Bader charges (18 atoms, 180 k-points): 1.7 min on 16 vCPUs (Intel Xeon)."]}}